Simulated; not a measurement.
{"material": "amorphous Ge₁₆Ag₁₃Te₄₂Se₂₉", "nominal_atomic_percent": {"Ag": 13.0, "Ge": 16.0, "Se": 29.0, "Te": 42.0}, "how_its_cells_were_made": "The learned potential PET-MAD-S 1.6 cooled 6 melts of about 100 atoms (starting temperature 900 to 1000 K) at 7.1 to 8 K/ps, under 1 GPa and with its pressure corrected to DFT's, to 45% of their starting temperature, and then to 300 K in a few ps. VASP, in r²SCAN+rVV10 without spin, then relaxed each glass's atoms and volume at 0 K. The melts were cooled under a load, which was chosen to bring six trial glasses near their measured densities. So fast a quench leaves more disorder than a real glass has, and the composition may really crystallise or unmix.", "cell": "Number 1 of 6. One cell's values scatter about the glass's.", "atoms_in_the_cell": {"Ag": 12, "Ge": 16, "Se": 28, "Te": 41}, "structure": {"method": "A learned potential's quench, last relaxed in r²SCAN+rVV10 by our DFT code.", "cubic_cell_side_angstrom": 14.259, "positions_angstrom": {"Ag": [[2.77, 0.89, 5.29], [6.39, 10.51, 7.22], [10.22, 2.58, 1.63], [3.71, 4.73, 6.47], [1.89, 4.61, 14.18], [11.85, 8.4, 6.58], [10.85, 11.26, 6.12], [9.25, 3.54, 12.96], [9.36, 7.55, 14.07], [13.7, 13.81, 6.01], [5.17, 6.84, 13.33], [7.58, 7.19, 11.4]], "Ge": [[13.5, 1.31, 2.71], [4.21, 7.66, 9.53], [13.44, 4.14, 11.88], [6.57, 1.76, 5.93], [6.46, 2.4, 0.95], [2.32, 7.49, 2.17], [7.2, 10.36, 1.2], [6.5, 14.09, 9.36], [0.16, 10.09, 7.38], [1.45, 5.38, 9.15], [11.97, 10.09, 9.68], [8.74, 11.56, 9.48], [5.15, 9.18, 3.77], [9.64, 2.04, 5.49], [11.07, 8.89, 3.07], [13.24, 1.39, 13.6]], "Se": [[6.39, 8.25, 1.96], [5.19, 1.01, 10.97], [5.03, 10.98, 0.46], [12.64, 11.78, 8.1], [11.0, 0.44, 6.63], [11.49, 0.06, 2.67], [5.42, 0.15, 7.25], [8.03, 0.79, 4.29], [8.6, 12.12, 7.22], [2.1, 10.51, 9.19], [8.15, 3.27, 6.93], [12.88, 3.07, 1.23], [11.61, 2.66, 12.02], [0.95, 2.74, 12.58], [13.45, 4.77, 9.6], [1.14, 0.61, 1.41], [13.36, 8.37, 8.88], [8.85, 10.09, 13.81], [12.0, 10.82, 11.89], [2.12, 7.17, 10.57], [2.81, 9.51, 3.37], [10.85, 3.49, 4.11], [4.82, 4.42, 12.0], [4.49, 2.91, 13.84], [6.4, 11.81, 10.08], [1.81, 2.19, 7.62], [0.12, 1.87, 4.79], [3.95, 5.85, 2.8]], "Te": [[7.26, 7.68, 7.48], [3.6, 9.11, 7.39], [12.35, 12.08, 3.82], [13.08, 6.14, 13.49], [8.53, 1.15, 0.05], [10.75, 6.52, 2.06], [5.5, 8.89, 11.39], [13.4, 9.04, 4.28], [0.24, 11.08, 0.65], [5.37, 13.35, 13.86], [8.83, 0.92, 9.7], [5.26, 7.15, 5.49], [1.25, 6.14, 6.64], [10.8, 11.01, 1.47], [2.77, 12.86, 8.47], [9.59, 6.0, 4.7], [3.11, 3.38, 9.62], [2.46, 7.31, 13.87], [4.87, 0.59, 2.02], [11.07, 7.19, 11.88], [10.3, 12.96, 11.09], [2.9, 13.24, 12.31], [11.86, 1.92, 8.55], [7.23, 4.42, 2.43], [1.99, 12.59, 5.79], [9.31, 5.29, 10.57], [9.5, 9.09, 9.56], [7.06, 2.93, 10.99], [2.02, 4.12, 2.65], [0.04, 0.7, 8.78], [9.36, 8.98, 5.07], [1.9, 12.59, 2.27], [4.58, 2.82, 4.67], [7.55, 5.49, 14.15], [8.2, 11.78, 3.13], [13.3, 4.42, 6.06], [2.09, 10.7, 12.89], [11.0, 5.75, 7.16], [5.72, 11.58, 4.55], [0.23, 6.39, 3.3], [5.46, 5.53, 8.63]]}}, "density": {"method": "The volume that VASP's r²SCAN+rVV10 gave after the learned potential's quench.", "known_error": "It was about 4% under the measured density in 32 chalcogenide glasses and films.", "g_per_cm3": 5.67}, "thermal_conductivity": {"method": "Calculated by the harmonic theory of Allen and Feldman, in r²SCAN+rVV10 without spin, by our plane-wave PAW DFT code. That relaxed the cell's atoms again at its volume, to 0.003 eV/Å, and found its force constants by perturbation theory, at 420 eV and Γ. They were interpolated to 4×4×4 wavevectors. The long-ranged forces of the Born charges are left out in this cell, where the filled and empty levels at that k-point, which may be a defect's, lie within 0.5 eV, and the levels there are smeared by 0.05 eV. A mode's diffusivity sums its couplings to the others by the heat flux, and we gave that sum's delta function a Gaussian's standard deviation of 0.33 meV, which is four spacings of the lower half of the modes. The modes have Bose–Einstein statistics, and the structure is frozen at every temperature. Anharmonicity, the long free paths of sound waves, any electrons' heat and a film's interfaces are left out.", "known_error": "It usually reads low, and it failed its check on changes. For about 35 chalcogenide glasses and films at room temperature, it gave a median of about 0.75 of the measured value, and 0.6 to 1.15 for eight in ten. Most bulk selenides read about 0.7, as did Ge₂Sb₂Te₅, the best-measured film, while one laboratory's films and two Te-rich glasses mostly read high. It followed the changes among bulk Ge–Ga–Se glasses, but among like tellurides it did worse than assuming none. Other temperatures are unchecked, and many such glasses soften or crystallise below 600 K.", "at_300_k_w_per_m_k": 0.139, "along_x_y_and_z_at_300_k_w_per_m_k": [0.154, 0.142, 0.12], "by_temperature_w_per_m_k": {"100 K": 0.13, "150 K": 0.135, "200 K": 0.137, "250 K": 0.138, "300 K": 0.139, "400 K": 0.139, "500 K": 0.139, "600 K": 0.14}}, "run_times": ["r²SCAN+rVV10 relaxation, perturbation theory and Allen–Feldman sums in our DFT code (97 atoms): 3,553 s on 16 vCPUs (AMD EPYC)."]}